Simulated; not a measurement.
{"formula": "Zr2IrZn6", "space_group": "P-3m1", "property": "optical response and colour of a metal", "method": {"name": "r²SCAN", "program": "dft", "known_error": "In our tests on 21 metals, its reflectance near 633 nm missed the measured one by 4 percentage points in the median, but by 19 to 28 in copper, TiN and AuAl₂, and in an earlier test by 38 in VN."}, "notes": ["The spectrum is that of independent particles, without local fields or spin–orbit coupling. The free electrons' damping isn't calculated, but taken as 0.1 eV. The transitions between bands are smeared by 0.1 eV, and their lifetimes, which would smooth peaks and dips, are left out.", "A reflectance is a flat surface's at normal incidence, and the colour is that of its mirror reflection in daylight. They and ε are means over polarisations. The film is free-standing and has that mean ε, and the sunlight is AM1.5G. The sphere is far smaller than the wavelength, and a value for a range is a mean over photon energy.", "The lowest plasmon is taken as the first energy at which ε₁ rises through zero with an ε₂ under 2, or under 5 if that zero is sharp. The strongest peak of energy loss can lie far higher. Over 8 eV ε₁ often grazes zero, so the plasmon can be many eV wide, and another zero could have counted. Its energy hasn't been tested against measurement."], "values": {"unscreened_plasma_energy_of_free_electrons_eV": 3.08, "least_unscreened_plasma_energy_over_polarisations_eV": 2.6, "polarisation_of_plasmon_and_onset": "along c", "lowest_plasmon_eV": 13.99, "interband_onset_eV": null, "reflectance_percent": {"450 nm": 51, "550 nm": 52, "633 nm": 53, "650 nm": 54}, "permittivity_at_633_nm": {"ε1": -0.24, "ε2": 19}, "interband_ε2": {"0.5 eV": 62, "0.75 eV": 75, "1 eV": 57, "1.25 eV": 36, "1.5 eV": 25, "2 eV": 19, "3 eV": 16, "5 eV": 8.8}, "plasmonic_quality_−ε1/ε2_at_633_nm": 0.01, "colour_CIELAB": {"L*": 78, "a*": 0, "b*": 1, "C*": 1}, "sunlight_absorbed_by_an_opaque_piece_percent": 40, "daylight_through_a_10_nm_film_percent": 23, "width_of_hyperbolic_range_eV": 0.0, "absorption_of_a_small_sphere_in_water_um2_per_um3": {"400 to 700 nm": 14, "700 to 1350 nm": 4.8}, "mean_interband_ε2_from_800_to_2500_nm": 51}, "structure": {"cell": {"a": 5.43, "c": 5.57}, "sites": [["Zr", "2d", "1/3", "2/3", 0.1409], ["Ir", "1a", 0, 0, 0], ["Zn", "6i", 0.1791, 0.8209, 0.6689]], "relaxed_in": "r²SCAN", "starting_structure": "a calculated one from the Alexandria database"}, "ground_state": {"method": "r²SCAN", "program": "dft", "energy_above_hull_meV_per_atom": 93, "magnetic_order": "none"}, "notes_on_the_results": {"notes": ["The free electrons' plasma energy is 3.08 eV (2.6 across c and 3.9 along c). The plasmon is given for light polarised along c, where the crystal conducts best. That polarisation's ε₁ first rises through zero at 0.63 eV, but with an ε₂ of 74 that is too damped to count as a plasmon. The lowest zero that is sharp, or has little loss, is the plasmon at 13.99 eV.", "Up to 8 eV, the mean ε₂ of the transitions between bands has a local peak of 74 at 0.7 eV. For light polarised along c, the ε₂ of the transitions between bands is already over 1 at 0.3 eV, the lowest energy that is looked at, so no onset is given. A clear window, in which it stays under 1 just above the plasmon, is looked for only where the plasmon lies under 5 eV.", "At 633 nm, by axis, ε is 0.67 + 18i across c and −2.1 + 21i along c. Depending on the polarisation, it reflects 51% across c and 56% along c, a contrast of 5 points.", "The absorption of a small sphere of it in water has no strong, clear peak between 0.5 and 5 eV, but rises to 58 μm² per μm³ by 5 eV. The sphere's plasmon needs ε₁ near −3.5 and a small ε₂.", "From 1.93 eV to 2.45 eV, ε₁ is negative for one polarisation and positive for another, and that is the widest of several such stretches. But to count as hyperbolic it has to be larger in size than ε₂ in both, and no such range is 0.05 eV wide. Within that stretch it comes nearest at 2.08 eV, where ε is 2.5 + 19i across c and −3.0 + 20i along c."]}, "run_times": {"this_property": ["r²SCAN single point with independent-particle optics (9 atoms, 486 k-points, 117 bands, k·p interpolation between the k-points): 1.8 min on 4 vCPUs (Intel Xeon)."]}}